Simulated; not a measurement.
{"formula": "ZnBeSe2", "space_group": "Cm", "property": "band gap under pressure", "method": {"name": "r²SCAN, from cells of slightly less and more volume with the shape and atoms relaxed, at 0 K", "program": "dft", "known_error": "In our tests of r²SCAN on nine mostly stiff crystals without moments, the gap's dE/d ln V was on average 1.0 eV from the measured one and its dE/dP 7 meV per GPa, though a soft crystal's error per GPa can be many times that."}, "notes": ["The remaining notes are on the crystal's structure and ground state.", "The gap in r²SCAN is typically 20 to 30% too narrow, by our tests."], "values": {"gap_slope_with_pressure_meV_per_GPa": 64.5, "gap_slope_with_log_volume_eV": -4.59, "least_direct_gap_slope_with_log_volume_eV": -4.59, "hydrostatic_bulk_modulus_GPa": 71.2}, "structure": {"cell": {"a": 14.188, "b": 3.81, "c": 6.641, "beta": 117.47}, "sites": [["Zn", "2a", 0, 0, 0], ["Zn", "2a", 0.2423, 0, 0.9102], ["Be", "2a", 0.4933, 0, 0.4895], ["Be", "2a", 0.7495, 0, 0.4188], ["Se", "2a", 0.0499, 0, 0.6962], ["Se", "2a", 0.3108, 0, 0.3231], ["Se", "2a", 0.5685, 0, 0.2525], ["Se", "2a", 0.8082, 0, 0.7921]], "relaxed_in": "r²SCAN", "starting_structure": "a calculated one from the Alexandria database"}, "ground_state": {"method": "r²SCAN", "program": "dft", "energy_above_hull_meV_per_atom": 36, "band_gap_eV": 3.02, "magnetic_order": "none"}, "notes_on_the_results": {"notes": ["With 2% less and more volume (steps of 0.02 in ln V), and the shape and atoms relaxed, the pressure changes by +1.48 and −1.37 GPa, which is a bulk modulus of 71.2 GPa. Each 1% of volume changes a by 0.33%, b by 0.36% and c by 0.32%, and the angles too.", "The r²SCAN gap changes by +90 meV when squeezed and by −94 meV when stretched, so dE/d ln V is −4.59 eV and dE/dP is 64.5 meV per GPa.", "The gap stays direct, so the least direct gap has nearly the same slope."]}, "run_times": {"this_property": ["r²SCAN relaxation in a fixed cell, 7 runs (8 atoms, 240 k-points): from 8 s (1 step) to 20 s (4 steps) on 16 vCPUs (AMD EPYC), summing to 1.7 min.", "r²SCAN single point with band energies, 3 runs (8 atoms, 60 k-points, bands at 74 k-points): 17 to 18 s each on 4 vCPUs (AMD EPYC), summing to 52 s.", "Together these used 30 vCPU-minutes."]}}